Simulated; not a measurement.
{"formula": "URh5Zn2", "space_group": "I4/mmm", "property": "Bader charges", "method": {"name": "r²SCAN, with Bader's analysis of the density", "program": "our DFT code", "known_error": "In our tests on over 100 crystals, our DFT code's and VASP's mean charges of an element differed by 0.01 e in the median, and by about 0.3 e at most, in perchlorates, where our DFT code's match a calculation with all the electrons."}, "notes": ["Sites are numbered by element in the order of the structure's list, and are given only where an element's atoms differ by 0.05 e or more.", "A Bader charge is not an oxidation state: in a salt it's usually smaller, and in an alloy it also counts how the atoms share the space.", "Our own script averages the atoms' charges, and gives any maximum of the density on a bond between two like atoms of a non-metal or metalloid to those atoms.", "Electrons between the atoms, as in an electride, count as an atom's unless the density has a maximum there.", "The values leave out spin–orbit coupling.", "The remaining notes are on the crystal's structure and ground state.", "DFT can miss strong correlation in the 5f bands of uranium, so the real states at the Fermi level may be quite different.", "The magnetic orders were compared without spin–orbit coupling, which is strong on Rh, and can change which is lowest."], "caution": "The crystal's structure or ground state is in some doubt; see the notes after the results.", "values": {"mean_charges_e": {"U": 1.47, "Rh": -0.46, "Zn": 0.41}, "charges_of_unlike_sites_e": {"Rh1": -0.35, "Rh2": -0.48}, "mean_basin_volumes_Å3": {"U": 16.4, "Rh": 15.7, "Zn": 10.8}}, "structure": {"cell": {"a": 4.101, "c": 13.885}, "sites": [["U", "2a", 0, 0, 0], ["Rh", "2b", 0, 0, 0.5], ["Rh", "8g", 0, 0.5, 0.1337], ["Zn", "4e", 0, 0, 0.2506]], "relaxed_in": "r²SCAN", "starting_structure": "a calculated one from the Alexandria database"}, "ground_state": {"method": "r²SCAN", "program": "our DFT code", "energy_above_hull_meV_per_atom": 0, "magnetic_order": "ferrimagnetic", "kind_of_order_is_decided_in_this_method": false}, "notes_on_the_results": {"notes": ["The remaining notes are on the crystal's structure and ground state.", "The magnetic order is undecided, since the lowest states are too close to rank with confidence. DFT often gives a metal weak moments that the real one lacks, so this one's may not be real."]}, "run_times": {"this_property": ["Our DFT code, r²SCAN single point with Bader charges (8 atoms, 800 k-points, spin-polarised): 82 s on 4 vCPUs (Intel Xeon)."]}}